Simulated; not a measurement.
{"formula": "CuInGa", "space_group": "P4_2/mmc", "property": "plasma frequency and Fermi velocity", "method": {"name": "r²SCAN", "program": "The DFT code and BoltzTraP2 26.3.1", "known_error": "In our tests on 28 metals, its plasma frequencies missed the measured ones by 13% in the median and were mostly too high, most of all in the magnets Fe and FeSn, at 1.7 and 2.6 times the measured."}, "notes": ["BoltzTraP2 interpolated the bands from 432 irreducible k-points. The sums over the Fermi surface are at 300 K, without spin–orbit coupling. The plasma frequency is Drude's, unscreened. All electrons are taken to have one mean free path λ, which isn't calculated. Correlations that make electrons heavier are left out."], "structure": {"cell": {"a": 4.246, "c": 6.132}, "sites": [["Cu", "2c", 0, 0.5, 0], ["In", "2e", 0, 0, 0.25], ["Ga", "2f", 0.5, 0.5, 0.25]], "relaxed_in": "r²SCAN", "starting_structure": "a calculated one from the Open Quantum Materials Database"}, "values": {"plasma_frequency_eV": 8.4, "rms_fermi_velocity_1e5_m_per_s": 12.7, "resistivity_times_mean_free_path_1e-16_ohm_m2": 9.18, "lowest_plasma_frequency_eV": 8.36, "highest_plasma_frequency_eV": 8.42, "resistivity_times_mean_free_path_along_best_axis_1e-16_ohm_m2": 9.1, "resistivity_times_mean_free_path_along_worst_axis_1e-16_ohm_m2": 9.34}, "ground_state": {"method": "r²SCAN", "program": "dft", "energy_above_hull_meV_per_atom": 50, "magnetic_order": "none"}, "notes_on_the_results": {"notes": ["The plasma frequency is 8.42 eV in the ab plane and 8.36 along c, with a root mean square of 8.40. On their own k-mesh, these sums have 0.31 states per eV and atom at the Fermi level.", "The resistivity times λ is 9.10 × 10⁻¹⁶ Ω m² in the ab plane and 9.34 along c, with a harmonic mean of 9.18."]}, "run_times": {"this_property": ["r²SCAN single point with band energies, 4 runs (6 atoms, 392 k-points): from 9 s (bands at 75 k-points) to 24 s (bands at 320 k-points) on 4 vCPUs (Intel Xeon), summing to 62 s.", "r²SCAN single point with band energies (6 atoms, 392 k-points, bands at 432 k-points): 12 s on 16 vCPUs (Intel Xeon).", "BoltzTraP2, band interpolation and Boltzmann transport, 3 runs (6 atoms, 6 bands): from 7 s (432 irreducible k-points) to 8 s (180 irreducible k-points) on 4 vCPUs (AMD EPYC), summing to 23 s.", "Together these used 8.9 vCPU-minutes."]}}